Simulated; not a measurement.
{"formula": "Cu3NiS4", "space_group": "I-42m", "property": "magnetic moments under pressure", "method": {"name": "r²SCAN, from cells of slightly less and more volume with the shape and atoms relaxed, at 0 K", "program": "dft", "known_error": "In our tests of r²SCAN on three strongly magnetic metals, the net moment's fall with pressure was within 12% of the measured one in two of them, but three times too small in YFe₂, and in 29 crystals whose d ln m/d ln V was 1 or more, another meta-GGA found no magnetic order in half, and typically differed by a factor of two in the rest."}, "notes": ["The remaining notes are on the crystal's structure and ground state.", "Without a U, r²SCAN can turn an insulating sulfide or selenide with moments into a metal, as r²SCAN did GaV₄S₈ in our tests, though most such metals had no gap in HSE06 either.", "r²SCAN can give a metal moments that are too large, or that the real one lacks, and can choose the wrong order."], "caution": "The crystal's structure or ground state is in some doubt; see the notes after the results.", "values": {"log_moment_slope_with_log_volume": 2.38, "hydrostatic_bulk_modulus_GPa": 90.0}, "structure": {"cell": {"a": 5.167, "c": 10.228}, "sites": [["Cu", "2a", 0, 0, 0], ["Cu", "4d", 0, 0.5, 0.25], ["Ni", "2b", 0, 0, 0.5], ["S", "8i", 0.2443, 0.2443, 0.3776]], "relaxed_in": "r²SCAN", "starting_structure": "a calculated one from the Alexandria database"}, "ground_state": {"method": "r²SCAN", "program": "dft", "energy_above_hull_meV_per_atom": 21, "magnetic_order": "ferromagnetic", "kind_of_order_is_decided_in_this_method": false}, "notes_on_the_results": {"notes": ["With 2% less and more volume (steps of 0.02 in ln V), and the shape and atoms relaxed, in the same magnetic order, the pressure changes by +1.86 and −1.74 GPa, which is a bulk modulus of 90.0 GPa. Each 1% of volume changes a by 0.29% and c by 0.42%.", "The integral of the spin density's size, which is 0.20 μB per atom, changes by −5.80% when squeezed and by +3.70% when stretched, so d ln m/d ln V is 2.38. The net moment changes by −0.093 and +0.051 μB per formula unit.", "The remaining notes are on the crystal's structure and ground state.", "The magnetic order is undecided, since the lowest states are too close to rank with confidence."]}, "run_times": {"this_property": ["r²SCAN relaxation in a fixed cell, 8 runs (8 atoms, 768 k-points, spin-polarised): from 24 s (1 step) to 58 s (4 steps) on 16 vCPUs (AMD EPYC), summing to 4.9 min."]}}